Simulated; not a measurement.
{"formula": "La4N2SeS2", "space_group": "C2/m", "property": "refractive index and optical absorption", "method": {"name": "r²SCAN+rVV10 by independent particles, moved to HSE06's gap, without excitons, local fields, phonons or spin–orbit coupling", "program": "dft", "known_error": "In our tests on 54 crystals with direct gaps over 1.2 eV, it missed the refractive index measured below the gap by 3% on average, while Abbe numbers were about a quarter too high, and absorption near the edge was often only half the measured."}, "notes": ["r²SCAN+rVV10 misplaces the f levels of La, so the transitions from or to them are unreliable.", "The onsets share the error of HSE06's gap. In our tests on 150 semiconductors to which it gave 1 to 4 eV, HSE06 missed the measured gap by 0.3 eV on average, and was up to about 1 eV too narrow in ionic ones.", "The remaining notes are on the crystal's structure and ground state.", "The gap in r²SCAN+rVV10 is typically 20 to 30% too narrow, by our tests."], "caution": "Some of these results are doubtful; see the notes after them.", "values": {"refractive_index_at_long_wavelengths": 2.53, "electronic_permittivity": 6.38, "refractive_index_at_589_nm": 2.73, "refractive_index_at_589_nm_by_polarisation": {"at 18° from c": 2.68, "along b": 2.73, "at 12° from a": 2.79}, "birefringence_at_long_wavelengths": 0.09, "birefringence_at_589_nm": 0.109, "abbe_number": null, "onset_of_direct_absorption_at_1_per_μm_eV": 2.34, "onset_above_band_gap_eV": 0.67, "onset_of_direct_absorption_at_10_per_μm_eV": 3.35, "direct_absorption_at_589_nm_per_μm": 0.69, "efficiency_of_an_ideal_solar_cell_0.5_μm_thick_by_direct_absorption_percent": 17.1}, "structure": {"cell": {"a": 16.32, "b": 3.981, "c": 7.973, "beta": 120.31}, "sites": [["La", "4i", 0.2273, 0, 0.2868], ["La", "4i", 0.4779, 0, 0.6978], ["N", "4i", 0.3281, 0, 0.6271], ["Se", "2a", 0, 0, 0], ["S", "4i", 0.1182, 0, 0.6852]], "relaxed_in": "r²SCAN+rVV10", "starting_structure": "a calculated one from the Alexandria database"}, "ground_state": {"method": "r²SCAN+rVV10", "program": "dft", "energy_above_hull_meV_per_atom": 95, "magnetic_order": "none"}, "notes_on_the_results": {"notes": ["Every transition is moved up by 0.48 eV, which makes the least direct gap 1.68 eV, as in HSE06. That is also its band gap, to within 0.02 eV.", "The transition across r²SCAN+rVV10's least direct gap, at Γ, is weak: its Kane energy 2|p|²/m is 0.16 eV, as a mean over polarisations. The first transition at that point whose mean Kane energy is 1 eV or more lies 1.63 eV higher.", "Direct absorption that is under 1 per μm, but can still matter in a thick piece, begins at the least direct gap of 1.68 eV.", "Some polarisation reaches 1 per μm at 1.80 eV, and at 2.41 eV all of them do, a spread of 0.61 eV. The first polarisation lies at 54° from c and the last along b, 90° apart. In between, the strongest absorption falls back to 1.4 per μm, at 2.35 eV.", "Up to 9 eV, the mean ε₂, smoothed by 0.1 eV, has a peak of 9.6 at 5.6 eV.", "Light of 589 nm lies above the direct gap, so the index there is the real part of a complex one, which we haven't tested and which can change fast with the wavelength. The mean index rises by 0.1494 from 656 to 486 nm, for an Abbe number of 11.6, which doesn't count, since the crystal absorbs at or near those wavelengths.", "Sunlight (AM1.5G) offers 23.4 mA/cm² above the band gap of 1.67 eV, of which a film 500 nm thick on a mirror, with no reflection at its front, absorbs 13.7. With only the radiative loss of a perfect absorber with that gap, a film's efficiency would be 17.1%."]}, "run_times": {"this_property": ["HSE06 single point with band energies (9 atoms, 80 k-points, bands at 5 k-points): 22 s on 16 vCPUs (AMD EPYC).", "r²SCAN+rVV10 single point with independent-particle optics (9 atoms, 80 k-points, 131 bands, k·p interpolation between the k-points): 80 s on 4 vCPUs (AMD EPYC).", "r²SCAN+rVV10 single point with independent-particle optics (9 atoms, 80 k-points, 1 k-point for the optics, 62 empty bands): 33 s on 4 vCPUs (AMD EPYC).", "Together these used 13 vCPU-minutes."]}}